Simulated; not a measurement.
{"formula": "Y2CoPt3Si4", "space_group": "P-4m2", "property": "altermagnetism and spin splitting", "method": {"name": "r²SCAN", "program": "dft", "known_error": "Its classing of a given order agreed with a second analysis for all 137 antiferromagnets in our tests, so it is as sure as the calculated order and structure."}, "notes": ["In the calculated order, spins are opposed in all of the Co–Co pairs at 4.10 Å and in none at 5.80 Å. The real crystal's pattern can be another.", "The values leave out spin–orbit coupling.", "The remaining notes are on the crystal's structure and ground state.", "r²SCAN can give a metal moments that are too large, or that the real one lacks, and can choose the wrong order."], "values": {"is_altermagnet": false, "largest_spin_moment_within_a_sphere_μB": 1.27}, "structure": {"cell": {"a": 4.1, "c": 9.901}, "sites": [["Y", "2g", 0, 0.5, 0.2455], ["Co", "1a", 0, 0, 0], ["Pt", "1b", 0.5, 0.5, 0], ["Pt", "2g", 0, 0.5, 0.6288], ["Si", "1c", 0.5, 0.5, 0.5], ["Si", "1d", 0, 0, 0.5], ["Si", "2g", 0, 0.5, 0.8731]], "relaxed_in": "r²SCAN", "starting_structure": "a calculated one from the Alexandria database"}, "ground_state": {"method": "r²SCAN", "program": "dft", "energy_above_hull_meV_per_atom": 0, "magnetic_order": "antiferromagnetic"}, "notes_on_the_results": {"notes": ["It isn't an altermagnet, since a translation takes one spin's atoms to the other's, which makes the two spins' bands the same at every k-point. None of the orders that were searched is one."]}}